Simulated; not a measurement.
{"formula": "Ba2AcIrO6", "space_group": "C2/m", "property": "relaxed structure and formation energy", "method": {"name": "r²SCAN", "program": "our DFT code", "known_error": "On oxides and halides in our tests, it missed measured formation enthalpies by 0.07 eV per atom and volumes by 1% on average."}, "notes": ["A learned potential took the relaxation's first steps, and DFT finished it. No distortion of lower symmetry was looked for, except any that an order of spins or orbitals brings, so the crystal may be unstable against one.", "The values with spin–orbit coupling rest on a further run, with no atom moved and the spins started along c. All the others leave it out. In our tests on six compounds, our DFT code and VASP differed by 0.01 eV per atom on average in the coupling's effect on the formation energy.", "The hull is built from a list of measured and predicted phases of these elements, in the same method. Most of those were relaxed by a learned potential and then loosely by DFT, which in a few left the potential's cell as it was.", "In our tests the cohesive energies of 22 transition metals missed by 0.4 eV per atom on average, and a compound carries its elements' errors in proportion.", "A label such as O1 counts that element's sites, in the structure's order.", "The formation energy is relative to bcc Ba, fcc Ac, fcc Ir and O₂ molecules.", "Actinium has no stable isotope, so this crystal is radioactive.", "Its gap is called direct or indirect in the zone of the magnetic cell, which is twice as large as the crystal's primitive cell and folds its bands.", "Its two gaps alone don't show whether spin–orbit coupling has inverted the bands.", "The magnetic orders were compared without spin–orbit coupling, which is strong on Ir, and can change which is lowest.", "r²SCAN can choose the wrong magnetic order, or give one to a crystal that really has none."], "caution": "Some of these results are doubtful; see the notes after them.", "structure": {"cell": {"a": 10.481, "b": 6.118, "c": 6.236, "beta": 125.05}, "sites": [["Ba", "4i", 0.2438, 0, 0.7327], ["Ac", "2a", 0, 0, 0], ["Ir", "2d", 0, 0.5, 0.5], ["O", "4i", 0.2829, 0, 0.2147], ["O", "8j", 0.0394, 0.2694, 0.3163]], "relaxed_in": "r²SCAN", "before_relaxation": {"source": "a guess, made by putting other elements into another crystal's structure, and relaxing or resizing it with learned potentials", "space_group": "C2/m", "cell": {"a": 10.553, "b": 6.084, "c": 6.152, "beta": 125.16}, "sites": [["Ba", "4i", 0.2474, 0, 0.7416], ["Ac", "2a", 0, 0, 0], ["Ir", "2d", 0, 0.5, 0.5], ["O", "4i", 0.2757, 0, 0.2158], ["O", "8j", 0.0323, 0.2719, 0.3088]]}}, "values": {"formation_energy_eV_per_atom": -2.472, "energy_above_hull_meV_per_atom": 4, "cohesive_energy_eV_per_atom": 5.65, "band_gap_eV": 0.14, "gap_is_direct": false, "least_direct_gap_eV": 0.16, "density_g_per_cm3": 8.01, "volume_Å3_per_atom": 16.37, "magnetic_order": "antiferromagnetic", "kind_of_order_is_decided_in_this_method": true, "net_moment_μB_per_formula_unit": 0.0, "formation_energy_with_spin_orbit_eV_per_atom": -2.492, "band_gap_with_spin_orbit_eV": 0.36, "dimensions_of_bonding": 3, "is_polar": false, "nearest_neighbours_Å": {"Ir–O": 1.92, "Ac–O": 2.42, "Ba–O": 2.77}, "neighbours": {"Ba": "12 O at 2.77 to 3.48 Å [distorted BaO₁₂ cuboctahedron]", "Ac": "6 O (4 at 2.42 and 2 at 2.45 Å) [AcO₆ octahedron, angles 86 to 94°]", "Ir": "6 O (2 at 1.92 and 4 at 2.00 Å) [IrO₆ octahedron]", "O1": "1 Ir at 1.92 Å, 1 Ac at 2.45 Å and 3 Ba (1 at 2.79 and 2 at 3.11 Å)", "O2": "1 Ir at 2.00 Å, 1 Ac at 2.42 Å and 4 Ba (2 at 2.77 to 2.84 and 2 at 3.25 to 3.45 Å)"}, "shortest_distances_of_other_pairs_Å": {"Ba–Ir": 3.71, "Ba–Ac": 3.74}, "lowest_mixture_of_other_formulas": [{"formula": "Ba5Ir2O10", "space_group": "Cmc2_1", "share_of_atoms": 0.34, "formation_energy_eV_per_atom": -2.192, "structure_is_by_analogy": true}, {"formula": "Ac2O3", "space_group": "P-3m1", "share_of_atoms": 0.25, "formation_energy_eV_per_atom": -3.6, "structure_is_from": "the Materials Project"}, {"formula": "Ba2IrO5", "space_group": "Pnma", "share_of_atoms": 0.24, "formation_energy_eV_per_atom": -2.066, "structure_is_from": "Alexandria"}, {"formula": "Ba4Ir3O10", "space_group": "P2_1/c", "share_of_atoms": 0.17, "formation_energy_eV_per_atom": -1.971, "structure_is_from": "the Materials Project"}], "energy_above_that_mixture_meV_per_atom": 4}, "notes_on_the_results": {"notes": ["Through its 12 O, Ba shares faces with 6 Ba, 4 Ac and 4 Ir, and corners with 12 Ba. Through its 6 O, Ac shares faces with 8 Ba, and corners with 6 Ir. Through its 6 O, Ir shares faces with 8 Ba, and corners with 6 Ac.", "Another structure of this formula, one built by analogy with a form of Ba₂LaIrO₆, in space group R-3, lies 1 meV per atom below the crystal, which counts as a tie, and has nearly the same volume.", "The relaxed crystal is itself among the listed phases, one built by analogy with a form of Ba₂LaIrO₆.", "Without a U, the gap in r²SCAN of a compound with moments on an open d shell can be several times too narrow.", "By the formula's charges, its Ir has four 5d electrons, and in an octahedron spin–orbit coupling usually leaves such an ion with no moment (J = 0). So the real crystal may well have no moments on Ir, and no order of them. In our tests K₂OsBr₆ and Ba₂YIrO₆ kept their moments even with the coupling, though both are really non-magnetic (Warzanowski et al., doi:10.1103/PhysRevB.108.125120, 2023; and Hammerath et al., arXiv:1707.06027, 2017)."]}, "run_times": {"relaxation_and_ground_state": ["The learned potential PET-MAD, first guess at the structure, which DFT may not use (10 atoms): 11 s on 4 vCPUs (AMD EPYC).", "Our DFT code, r²SCAN single point, 6 runs (10 atoms): from 30 s (60 k-points, spin-polarised) to 1.9 min (128 k-points, spin-polarised, light settings) on 4 vCPUs (Intel Xeon), summing to 5.6 min.", "Our DFT code, r²SCAN single point, 9 runs (spin-polarised): from 9 s (10 atoms, 192 k-points, light settings) to 95 s (10 atoms, 8×8×8 k-mesh) on 16 vCPUs, summing to 4.5 min.", "Our DFT code, r²SCAN relaxation, 2 runs (spin-polarised): 1.7 min (20 atoms, 60 k-points, 8 steps) and 5.8 min (10 atoms, 6×6×6 k-mesh, 9 steps) on 16 vCPUs.", "Our DFT code, r²SCAN single point with band energies, 3 runs (20 atoms, spin-polarised): from 13 s (36 k-points, bands at 14 k-points) to 73 s (108 k-points, bands at 141 k-points) on 16 vCPUs, summing to 2.4 min.", "Our DFT code, r²SCAN+SOC single point with band energies, 2 runs (20 atoms, 36 k-points): 2.0 min (bands at 14 k-points) and 30 min (with a search for the band edges over many further k-points) on 16 vCPUs.", "Together these used 13 vCPU-hours."]}}